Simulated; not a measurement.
{"formula": "NaAg2YCl6", "space_group": "R3", "property": "effective masses", "method": {"name": "r²SCAN+rVV10 without spin–orbit coupling or phonons, as the bare bands' conductivity masses, averaged over each edge's carriers at 300 K", "program": "The DFT code and BoltzTraP2 26.3.1", "known_error": "In our tests against HSE06 with spin–orbit coupling, r²SCAN's mean masses were 8% off for the electrons of 12 semiconductors and 13% off for the holes of nine, which were mostly too light."}, "notes": ["A carrier's mass is the harmonic mean over directions.", "The distance to the next band is the least at one k-point, among the states within 0.1 eV of the edge.", "Coordinates of k are in the reciprocal axes of the conventional cell.", "The remaining notes are on the crystal's structure and ground state.", "r²SCAN+rVV10 puts Cu's and Ag's filled d levels too high, so such a compound's gap is typically 1 to 2 eV too narrow, and can close."], "values": {"electron_mass_mₑ": 0.45, "electron_masses_by_direction_mₑ": {"in the ab plane": 0.44, "along c": 0.48}, "electron_density_of_states_mass_mₑ": 0.44, "effective_density_of_conduction_states_at_300_K_per_cm3": 7.4e+18, "conduction_bottom_at": "Γ", "distance_to_the_next_conduction_band_eV": 0.91, "hole_mass_mₑ": 2.4, "hole_masses_by_direction_mₑ": {"in the ab plane": 2.9, "along c": 1.8}, "hole_density_of_states_mass_mₑ": 11, "effective_density_of_valence_states_at_300_K_per_cm3": 8.7e+20, "valence_top_at": "zone-boundary point k = (0, 0.5, 1)", "distance_to_the_next_valence_band_eV": 0.0}, "structure": {"cell": {"a": 6.804, "c": 18.484}, "sites": [["Na", "3a", 0, 0, 0], ["Ag", "3a", 0, 0, 0.1971], ["Ag", "3a", 0, 0, 0.7015], ["Y", "3a", 0, 0, 0.5044], ["Cl", "9b", 0.0035, 0.696, 0.5933], ["Cl", "9b", 0.005, 0.3568, 0.7615]], "relaxed_in": "r²SCAN+rVV10", "starting_structure": "a calculated one from the Alexandria database"}, "ground_state": {"method": "r²SCAN+rVV10", "program": "dft", "energy_above_hull_meV_per_atom": 16, "magnetic_order": "none"}, "notes_on_the_results": {"notes": ["The valence band comes within 0.02 eV of its top at Γ too."]}, "run_times": {"this_property": ["r²SCAN+rVV10 single point with band energies, 2 runs (10 atoms, 50 k-points): 6 s (bands at 1 k-point) and 16 s (bands at 40 k-points) on 4 vCPUs (AMD EPYC).", "r²SCAN+rVV10 single point with band energies, 4 runs (10 atoms, 50 k-points): from 8 s (bands at 262 k-points) to 24 s (bands at 320 k-points) on 16 vCPUs, summing to 74 s.", "BoltzTraP2, band interpolation and Boltzmann transport (10 atoms, 4 bands, 553 irreducible k-points): 5 s on 4 vCPUs (AMD EPYC).", "Together these used 22 vCPU-minutes."]}}